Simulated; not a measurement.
{"formula": "La3Fe2Sn4", "space_group": "C2/m", "property": "Bader charges", "method": {"name": "r²SCAN, with Bader's analysis of the density", "program": "our DFT code", "known_error": "In our tests on over 100 crystals, our DFT code's and VASP's mean charges of an element differed by 0.01 e in the median, and by about 0.3 e at most, in perchlorates, where our DFT code's match a calculation with all the electrons."}, "notes": ["A Bader charge is not an oxidation state: in a salt it's usually smaller, and in an alloy it also counts how the atoms share the space.", "Our own script averages the atoms' charges, and gives any maximum of the density on a bond between two like atoms of a non-metal or metalloid to those atoms.", "Electrons between the atoms, as in an electride, count as an atom's unless the density has a maximum there.", "The values leave out spin–orbit coupling.", "The remaining notes are on the crystal's structure and ground state.", "r²SCAN puts the magnetic metals Cr, Fe and Co too low in energy beside many of their compounds, so one that has been made can seem unstable, most of all where that element is among its competing phases.", "r²SCAN can give a metal moments that are too large, or that the real one lacks, and can choose the wrong order."], "caution": "The crystal's structure or ground state is in some doubt; see the notes after the results.", "structure": {"cell": {"a": 11.977, "b": 4.619, "c": 8.997, "beta": 106.58}, "sites": [["La", "2a", 0, 0, 0], ["La", "4i", 0.374, 0, 0.3117], ["Fe", "4i", 0.3027, 0, 0.6296], ["Sn", "4i", 0.0963, 0, 0.3934], ["Sn", "4i", 0.292, 0, 0.92]], "relaxed_in": "r²SCAN", "starting_structure": "a guess, made by putting other elements into a structure that a learned potential had relaxed, and scaling its cell"}, "values": {"mean_charges_e": {"La": 1.39, "Fe": -0.07, "Sn": -1.0}, "mean_basin_volumes_Å3": {"La": 24.7, "Fe": 17.3, "Sn": 32.5}}, "ground_state": {"method": "r²SCAN", "program": "our DFT code", "energy_above_hull_meV_per_atom": 128, "magnetic_order": "antiferromagnetic"}, "notes_on_the_results": {"notes": ["The remaining notes are on the crystal's structure and ground state.", "Started from a learned potential's guess instead, DFT relaxes the crystal into another form, with space group P-1 and 26.49 Å³ per atom, which is 11 meV per atom lower, and which the energy above the hull doesn't count.", "In its magnetic order, a distortion strains the crystal by up to 0.3%, which is averaged out in the structure that is given."]}, "run_times": {"this_property": ["Our DFT code, r²SCAN single point with Bader charges (18 atoms, 240 k-points, spin-polarised): 2.4 min on 16 vCPUs (AMD EPYC)."]}}